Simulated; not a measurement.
{"formula": "Ba4Au2AsP", "space_group": "P2/m", "property": "large polarons", "method": {"name": "r²SCAN+rVV10, by Fröhlich's model and Feynman's solution of it, from the band masses, the Born charges and the vibrations at Γ, with the response to a field in r²SCAN", "program": "dft", "known_error": "In our tests on six simple semiconductors and halides, the electrons' coupling lay within 20% of the value that follows from measurements in five (listed by Devreese, arXiv:cond-mat/0004497) and was half of it in CuCl (whose measured phonon we took from memory), and holes, edges of d or f bands and compounds of Pb, Bi or Po weren't tested."}, "notes": ["Spin–orbit coupling is left out. Where an edge is made of the levels of Au or As, other than s levels, it can change that carrier's mass severalfold, and the other values change with the mass.", "Masses are in electron masses, at the polar phonons' energy from each band edge, and α is the Fröhlich coupling. The model leaves out short-range forces, which can trap a carrier whatever its α.", "Here k is in the reciprocal vectors of the cell that is given.", "The remaining notes are on the crystal's structure and ground state.", "With spin–orbit coupling a gap in r²SCAN+rVV10 is usually too narrow, so it needn't be nearer the real one than the gap without."], "caution": "Some of these results are doubtful; see the notes after them.", "structure": {"cell": {"a": 7.964, "b": 4.74, "c": 8.211, "beta": 110.1}, "sites": [["Ba", "2m", 0.2737, 0, 0.7541], ["Ba", "2n", 0.2749, 0.5, 0.2619], ["Au", "1a", 0, 0, 0], ["Au", "1f", 0, 0.5, 0.5], ["As", "1e", 0.5, 0.5, 0], ["P", "1g", 0.5, 0, 0.5]], "relaxed_in": "r²SCAN+rVV10", "starting_structure": "a calculated one from the Alexandria database"}, "values": {"electron_frohlich_coupling": null, "electron_polaron_binding_meV": null, "electron_polaron_mass_m_e": null, "hole_frohlich_coupling": null, "hole_polaron_binding_meV": null, "hole_polaron_mass_m_e": null, "mean_longitudinal_polar_phonon_meV": 22}, "ground_state": {"method": "r²SCAN+rVV10", "program": "dft", "energy_above_hull_meV_per_atom": 90, "magnetic_order": "none"}, "notes_on_the_results": {"notes": ["ε∞ is 9.95 and ε₀ is 16.9, and 1/ε∞ − 1/ε₀, as a mean over directions, is 0.0414. The longitudinal polar modes that screen most lie between 17 and 27 meV.", "Electrons, at the zone-boundary point k = (0, 0.5, 0.5): the conductivity mass is 0.30, and α uses ⟨√m⟩² = 0.31. Summed over the polar modes, α is 0.58, and with a mean phonon of 22 meV the length √(ħ/2mω) is 23.4 Å. The polaron is bound by 13.0 meV, and its mass is 0.34. None of these numbers for the electrons counts as a value, since in r²SCAN+rVV10 another valley at a point near k = (0.5, 0, 0), or a flat stretch of the band, lies within 0.05 eV of their edge, and the model leaves that out.", "Holes, at the zone-boundary point k = (0.5, 0, 0): the conductivity mass is 1.3, and α uses ⟨√m⟩² = 1.7. Summed over the polar modes, α is 1.33, and with a mean phonon of 22 meV the length √(ħ/2mω) is 10.1 Å. The polaron is bound by 30.4 meV, and its mass is 1.9. With the band's anisotropy, the coupling is taken to add to the polaron's mass as α = 2.10 would in a round band. By direction and band, the masses run from about 0.44 to 9.3 or more, so one mass stands for them only roughly. None of these numbers for the holes counts as a value, since in r²SCAN+rVV10 another valley at the zone-boundary point k = (0, 0.5, 0.5), or a flat stretch of the band, lies within 0.05 eV of their edge, and the model leaves that out.", "With so narrow a calculated gap, ε∞ and a light band's mass can be far off, and the polarons' values with them.", "The remaining notes are on the crystal's structure and ground state.", "At its size, the gap in r²SCAN+rVV10 is typically 20 to 40% too narrow, by our tests, and can be under half the real one."]}, "run_times": {"this_property": ["r²SCAN+rVV10 finite-difference Γ-point phonons with their ground state (8 atoms, 140 k-points): 3.2 min on 16 vCPUs (Intel Xeon).", "r²SCAN DFPT permittivity and Born charges with their ground state (8 atoms, 140 k-points, further k-points of its own for the field's response): 53 s on 16 vCPUs (AMD EPYC).", "r²SCAN+rVV10 single point with band energies, 4 runs (8 atoms, 80 k-points): from 10 s to 18 s (both of those: bands at 59 k-points) on 16 vCPUs (Intel Xeon), summing to 52 s.", "r²SCAN+rVV10 single point with band energies, 4 runs (8 atoms, 80 k-points): from 13 s (bands at 15 k-points) to 16 s (bands at 20 k-points) on 4 vCPUs (Intel Xeon), summing to 59 s.", "Together these used 83 vCPU-minutes."]}}